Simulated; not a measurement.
{"formula": "SrTaO2N", "space_group": "Cc", "property": "spontaneous polarisation and its reversal", "method": {"name": "r²SCAN, by the Berry phase along a path from a relaxed non-polar structure, at 0 K", "program": "The DFT code, with our own scripts for that structure, the path, the branch and the barrier", "known_error": "In our tests on 22 ferroelectric phases, the polarisation at 0 K was typically 28% from the one measured at finite temperature and usually too high, by half or more in all five with barriers under 5 meV per atom. At worst it was 6.6 times the measured one in SrBi₂Ta₂O₉ and 3.5 times in Sn₂P₂S₆, or 1.9 and 2.3 times other published values, which we took up only after seeing those misses. No measurement tests the barrier or the field."}, "notes": ["The polarisation is the change from the reference, a non-polar structure halfway to the reversed crystal, on the one branch that the Berry phase follows over 6 points of a path from there to the crystal, which are interpolated and not relaxed. It is the charge that this route carries, and one that moves other atoms, or turns whole molecules, can give another size or the opposite sign.", "The components add as vectors along the cell's oblique axes, and so aren't projections.", "The reference was relaxed with its symmetry held, and is given with its own axes, origin and order of sites.", "The reference is the top of the path. Another route could be easier.", "The ideal field comes from the path's steepest slope of the energy against the polarisation, with the whole crystal turning over at once. Real crystals switch at far lower fields, by moving the walls between domains, if they don't break down first.", "References were sought only in the crystal's primitive cell. An antipolar order that needs a larger cell wasn't tried, and could lie far lower, even below the crystal.", "The values leave out spin–orbit coupling.", "The remaining notes are on the crystal's structure and ground state.", "The gap in r²SCAN is typically 20 to 30% too narrow, by our tests."], "caution": "Some of these results are doubtful; see the notes after them.", "values": {"spontaneous_polarisation_μC_per_cm2": 37.5, "switching_barrier_upper_bound_meV_per_atom": 11.3, "polar_well_depth_upper_bound_meV_per_atom": 11.3, "ideal_switching_field_upper_bound_MV_per_cm": 5.7, "its_components_along_the_axes_μC_per_cm2": {"a": 10.2, "c": 42.5}, "quanta_between_branches_μC_per_cm2": {"a": 119, "c": 69.9}, "shifts_along_the_polarisation_Å": {"Sr": 0.18, "Ta": 0.2, "O1": -0.05, "O2": 0.05, "N": 0.14}, "reference_band_gap_eV": 0.9, "reference_energy_above_the_crystal_meV_per_atom": 11.3, "reference_structure": {"space_group": "Imma", "cell": {"a": 5.734, "b": 8.003, "c": 5.754}, "sites": [["Sr", "4a", 0, 0, 0], ["Ta", "4e", 0, 0.25, 0.5175], ["O", "4b", 0, 0, 0.5], ["O", "4c", 0.25, 0.25, 0.25], ["N", "4d", 0.25, 0.25, 0.75]]}}, "structure": {"cell": {"a": 9.792, "b": 5.763, "c": 5.744, "beta": 125.68}, "sites": [["Sr", "4a", 0, 0.2493, 0], ["Ta", "4a", 0.2479, 0.2666, 0.7511], ["O", "4a", 0.2151, 0.0046, 0.4352], ["O", "4a", 0.4929, 0.1993, 0.971], ["N", "4a", 0.267, 0.4959, 0.0048]], "relaxed_in": "r²SCAN", "starting_structure": "a calculated one from the Open Quantum Materials Database"}, "ground_state": {"method": "r²SCAN", "program": "dft", "energy_above_hull_meV_per_atom": 0, "magnetic_order": "none"}, "notes_on_the_results": {"notes": ["Those differ slightly, which adds to the error of any difference between the runs, and can by itself fail a check.", "The shifts of the crystal's sites run from the reference to the crystal, and are measured from the mean of the O atoms. The largest shift in any direction is 0.31 Å, of O.", "The path has a gap at every point that was calculated.", "The search went on to far references, which take a large shear, or a shift of over 1.2 Å for some atom or 0.56 Å as a root mean square. Their paths' values are printed only for comparison, since a real crystal may well not switch by so long a route.", "A far one, in space group I4/mcm, lies 47.3 meV per atom above the crystal. Its unrelaxed path's barrier is 1554 meV per atom, and it carries 37.5 μC/cm².", "The remaining notes are on the crystal's structure and ground state.", "The crystal's relaxation began in space group P1 with 10 atoms in the primitive cell, and ended within 0.03 Å of the higher symmetry of space group Cc."]}, "run_times": {"this_property": ["r²SCAN relaxation, 2 runs (10 atoms): 8 s (5×5×5 k-mesh, 3 steps) and 14 s (4×4×4 k-mesh, 5 steps) on 4 vCPUs (Intel Xeon).", "r²SCAN relaxation, 2 runs (10 atoms): 11 s (300 k-points, 2 steps) and 12 s (4×4×4 k-mesh, 16 steps) on 16 vCPUs (AMD EPYC).", "r²SCAN single point (10 atoms, 300 k-points): 9 s on 4 vCPUs (Intel Xeon).", "r²SCAN single point with band energies (10 atoms, 192 k-points, bands at 176 k-points): 8 s on 16 vCPUs (AMD EPYC).", "r²SCAN single point with band energies, 3 runs (10 atoms): from 6 s (192 k-points, bands at 4 k-points) to 12 s (4×4×4 k-mesh, bands at 146 k-points) on 4 vCPUs (Intel Xeon), summing to 27 s.", "r²SCAN single point with Berry-phase polarisation (10 atoms, 8×8×8 k-mesh): 13 s on 4 vCPUs (AMD EPYC).", "r²SCAN single point with Berry-phase polarisation, 13 runs (10 atoms, 8×8×8 k-mesh): 10 to 20 s each on 16 vCPUs, summing to 3.2 min.", "r²SCAN single point with Berry-phase polarisation, 2 runs (10 atoms, 8×8×8 k-mesh): 39 to 42 s each on 16 vCPUs (AMD EPYC).", "Together these used 86 vCPU-minutes."]}}